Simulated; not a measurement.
{"material": "amorphous SiO₂/largely crystalline HfO₂ with an oxide layer of Y, at 3.6×10¹⁴ cations/cm²", "family": "thinner and thicker dipole layers between amorphous silica and largely crystalline hafnia", "design": {"dopant": "Y", "codopant": null, "share": 50, "cations": 4}, "added_cations_1e14_per_cm2": {"Y": 3.63}, "method": "Learned potentials made this structure. NEP89 quenched the two films, and PET-MAD relaxed them, and then, with every mass set to 25 u, melted the middle of the stack at 5000 K, held it at 3200 K for 4.5 ps, cooled it to 1400 K in 9 ps and then to 100 K, and relaxed it. r²SCAN at 500 eV (PAW, Γ point, dipole correction) then relaxed it for up to 12 steps, towards 0.12 eV/Å. Atoms tagged 0 stayed where the potentials put them, and those tagged 2 moved as one body. The undoped stacks' and crystalline oxides' values were calculated beforehand in the DFT code, with the same PAW files. A threshold shift is the vacuum step of a blank, which is the same stack with a layer of HfO₂, less this stack's. The blank's layer has as many cations as this one. What HSE06 adds to the blank is taken from a blank with eight. No cell was tested for whether bonds still join the silica to the hafnia.", "check_against_measurements": "At this dose the method failed its check. With La, Al and Y, mean shifts from the blank were 0.165 V off, where predicting no shift gives 0.166, though the three came out in the measured order. From the stack with no layer, which wasn't the check's zero, they were 0.05 V off. The measured values were interpolated or scaled from other doses, and the other elements and quantities are unchecked at this one. Measured with Y alone, in other stacks: −0.14 V for 0.1 nm of its oxide, and −0.22 V for 0.7 nm (Zheng et al., IEEE Transactions on Electron Devices, 2022).", "limits": "There is no silicon channel, gate metal or fixed charge, and the layer was put at the interface by hand. The potentials have no explicit long-range electrostatics. PET-MAD's energies favour large dipoles more than r²SCAN's do, so it probably exaggerates differences between layers. The slab's free faces can set its gap. The melt's height is fixed by an assumed volume for each oxide, which the added thickness mostly repeats.", "note": "This is one small glass. Its step scatters from glass to glass by 0.6 to 1.2 V, depending on the layer, so only the mean of many is a prediction. A state's shares are as the DFT code divides it among the atoms, and another division would give other shares.", "zero_of_the_shifts": "The blank only adds HfO₂ to HfO₂, which should shift nothing, yet its vacuum step lies 0.21 ± 0.05 V from that of the stack with no layer, for an unknown cause. So the zero of these shifts is unsure by about that much, and those from the blank were mostly more negative than the measured ones. This layer's mean shift is negative from the blank and positive from the stack with no layer, so the calculation doesn't show which way it moves a threshold.", "threshold_shift_of_all_cells_V": {"mean": -0.165, "standard_error": 0.071, "cells": 128, "mean_from_the_stack_with_no_layer": 0.048}, "r2SCAN": {"vacuum_step_hafnia_less_silica_eV": -0.739, "slab_gap_eV": 4.485, "highest_filled_state_shares": {"O": 0.95, "Si": 0.01, "Hf": 0.03, "Y": 0.01}, "lowest_empty_state_shares": {"O": 0.4, "Si": 0.0, "Hf": 0.6, "Y": 0.0}, "threshold_shift_V": -0.49, "largest_force_left_eV_per_angstrom": 0.095, "dopants": {"Y": {"effective_coordination_number": 4.44, "oxygen_bond_angstrom": 2.23, "share_of_its_oxygens_on_Si": 0.59, "share_of_its_oxygens_on_Hf": 0.53}}, "Si_O_Si_bridges": 41, "oxygens_on_one_Si": 15, "O_O_bonds": 0}, "structure_from_the_learned_potentials": {"cell_angstrom": [10.5, 10.5, 28.0], "elements": "O Si Si O O O Si O O O O Si O Si Si O Si Si O O O Si Si O O O O O O O O O Si O O O Si Si O O O Si O O O O Si O Si O Si O O O O Si O O Si Si O O Si Si O O Si O Si O O O Hf O O Hf O O Hf O O O Hf Hf Hf O O Hf O O Hf O O Hf O O O Hf O O O O O O Hf Hf O O O O O O O O O O O Hf Hf O O O O O O Hf Hf O O Hf O O Hf Hf Hf O O O O Hf O Hf Hf Hf O O Y O O Y Y O O Y", "tags": "1101111001111010111110111011011110010100000000110000011001111100100100001221221122211221221112221111111221112112122212211121221222112222211112211111111111", "positions_angstrom": [[1.619, 2.779, 9.772], [2.086, 8.417, 9.392], [0.545, 3.571, 8.879], [0.604, 2.809, 12.252], [10.205, 4.461, 9.906], [8.737, 3.888, 11.797], [0.08, 7.573, 18.041], [4.433, 6.752, 5.292], [5.133, 9.379, 5.788], [9.267, 9.606, 10.715], [4.843, 5.458, 9.526], [10.417, 9.026, 11.68], [9.089, 1.476, 13.099], [8.955, 9.348, 6.929], [4.499, 1.565, 11.846], [5.259, 4.156, 5.348], [8.007, 5.199, 15.222], [10.055, 0.398, 13.909], [6.926, 4.305, 14.453], [5.08, 1.477, 10.324], [0.558, 10.208, 12.67], [8.358, 6.497, 8.183], [4.162, 9.266, 11.187], [5.467, 2.244, 12.908], [0.132, 8.865, 19.164], [4.256, 7.725, 7.73], [8.67, 6.335, 9.81], [1.05, 8.399, 10.644], [6.817, 6.023, 8.106], [2.146, 4.779, 11.599], [9.369, 9.61, 14.52], [4.062, 0.012, 12.289], [5.852, 0.292, 9.52], [9.848, 2.943, 7.905], [9.446, 10.3, 8.143], [3.773, 7.934, 11.935], [4.066, 5.213, 5.726], [1.89, 3.238, 11.341], [5.896, 3.523, 7.759], [5.955, 1.586, 5.833], [10.474, 4.151, 5.616], [6.244, 3.152, 6.213], [1.408, 8.662, 7.966], [2.59, 8.597, 5.725], [10.284, 9.016, 6.004], [8.441, 7.936, 7.503], [8.684, 4.757, 10.394], [9.557, 1.651, 10.428], [6.064, 0.06, 6.447], [7.864, 3.404, 6.026], [1.165, 8.214, 6.433], [2.559, 4.74, 5.279], [1.379, 4.453, 7.782], [7.417, 0.599, 9.522], [3.094, 2.329, 11.864], [1.242, 4.994, 6.23], [0.971, 6.608, 6.262], [2.613, 6.846, 9.416], [9.561, 2.46, 11.892], [8.976, 0.312, 9.662], [5.597, 9.438, 10.407], [7.271, 4.161, 9.827], [9.262, 3.897, 6.691], [3.867, 6.323, 8.519], [3.158, 9.512, 9.873], [5.434, 0.229, 7.947], [4.122, 8.143, 6.132], [1.48, 8.158, 17.33], [6.134, 4.733, 8.82], [9.126, 5.378, 7.332], [7.634, 10.082, 6.29], [3.843, 5.244, 7.326], [3.77, 2.077, 17.287], [5.542, 7.592, 20.904], [5.541, 10.315, 20.711], [0.22, 2.007, 17.224], [9.042, 7.591, 20.903], [7.294, 5.105, 22.666], [8.992, 4.685, 18.5], [7.275, 0.895, 19.113], [9.044, 10.314, 20.712], [0.291, 2.664, 22.716], [9.042, 3.812, 22.293], [8.916, 10.019, 18.585], [7.25, 2.176, 17.486], [3.791, 5.106, 22.666], [9.04, 2.34, 20.903], [5.141, 3.353, 14.549], [3.791, 7.914, 22.718], [7.291, 2.664, 22.721], [7.55, 7.213, 17.201], [9.309, 8.524, 17.211], [0.554, 1.159, 14.98], [9.043, 9.061, 22.294], [0.292, 7.913, 22.717], [0.292, 10.356, 22.668], [7.179, 3.597, 18.884], [2.102, 4.743, 18.562], [7.34, 6.216, 19.045], [5.524, 3.335, 16.733], [5.58, 0.853, 17.185], [3.802, 8.89, 18.417], [0.579, 6.34, 19.106], [0.291, 5.106, 22.666], [2.042, 3.811, 22.292], [3.508, 7.424, 16.956], [3.771, 6.149, 19.031], [8.872, 0.802, 17.092], [7.292, 10.354, 22.668], [2.144, 0.548, 17.016], [5.455, 6.675, 17.124], [9.043, 5.065, 20.708], [3.864, 3.661, 18.615], [2.042, 10.314, 20.711], [5.542, 5.066, 20.71], [5.542, 2.34, 20.905], [0.302, 0.889, 18.93], [5.542, 3.812, 22.293], [7.291, 6.476, 21.192], [3.652, 4.513, 14.35], [9.603, 6.317, 17.333], [0.294, 3.683, 18.696], [2.042, 2.34, 20.903], [9.051, 3.177, 17.036], [3.792, 2.664, 22.719], [3.791, 1.225, 21.194], [5.54, 4.99, 18.434], [7.292, 7.913, 22.72], [2.041, 5.065, 20.71], [2.042, 9.061, 22.294], [1.932, 3.157, 16.862], [3.729, 0.903, 19.062], [0.291, 6.476, 21.192], [5.543, 9.062, 22.294], [0.29, 1.225, 21.193], [2.041, 7.592, 20.901], [3.792, 10.355, 22.669], [7.552, 5.104, 16.845], [2.35, 5.732, 16.817], [1.955, 9.868, 18.634], [9.582, 5.091, 14.849], [7.291, 1.226, 21.194], [3.791, 6.476, 21.192], [5.442, 10.074, 18.675], [1.419, 6.626, 14.261], [7.063, 8.93, 18.306], [9.904, 7.492, 14.67], [3.517, 8.757, 15.54], [10.172, 7.679, 12.505], [1.617, 4.662, 15.01], [1.983, 6.765, 12.198], [3.899, 1.765, 15.245], [7.776, 6.881, 15.167], [2.685, 0.06, 14.794]]}, "structure_after_r2SCAN": {"cell_angstrom": [10.5, 10.5, 28.0], "elements": "O Si Si O O O Si O O O O Si O Si Si O Si Si O O O Si Si O O O O O O O O O Si O O O Si Si O O O Si O O O O Si O Si O Si O O O O Si O O Si Si O O Si Si O O Si O Si O O O Hf O O Hf O O Hf O O O Hf Hf Hf O O Hf O O Hf O O Hf O O O Hf O O O O O O Hf Hf O O O O O O O O O O O Hf Hf O O O O O O Hf Hf O O Hf O O Hf Hf Hf O O O O Hf O Hf Hf Hf O O Y O O Y Y O O Y", "tags": "1101111001111010111110111011011110010100000000110000011001111100100100001221221122211221221112221111111221112112122212211121221222112222211112211111111111", "positions_angstrom": [[1.582, 2.707, 9.746], [2.088, 8.377, 9.369], [0.545, 3.571, 8.879], [0.57, 2.74, 12.259], [10.223, 4.465, 9.914], [8.735, 3.823, 11.757], [0.056, 7.154, 17.75], [4.433, 6.752, 5.292], [5.133, 9.379, 5.788], [9.221, 9.532, 10.678], [4.847, 5.466, 9.525], [10.369, 8.89, 11.603], [9.039, 1.34, 13.002], [8.955, 9.348, 6.929], [4.428, 1.403, 11.774], [5.259, 4.156, 5.348], [7.993, 4.859, 14.918], [9.968, 0.206, 13.772], [6.881, 4.033, 14.131], [4.949, 1.351, 10.241], [0.551, 10.052, 12.593], [8.358, 6.497, 8.183], [4.189, 9.125, 11.123], [5.486, 2.07, 12.731], [0.072, 8.418, 18.867], [4.256, 7.725, 7.73], [8.668, 6.314, 9.808], [1.041, 8.352, 10.588], [6.817, 6.023, 8.106], [2.182, 4.628, 11.567], [9.23, 9.398, 14.257], [4.039, -0.154, 12.241], [5.843, 0.221, 9.507], [9.848, 2.943, 7.905], [9.446, 10.3, 8.143], [3.773, 7.785, 11.83], [4.066, 5.213, 5.726], [1.865, 3.102, 11.321], [5.896, 3.523, 7.759], [5.955, 1.586, 5.833], [10.474, 4.151, 5.616], [6.244, 3.152, 6.213], [1.408, 8.662, 7.966], [2.59, 8.597, 5.725], [10.284, 9.016, 6.004], [8.441, 7.936, 7.503], [8.687, 4.731, 10.381], [9.568, 1.601, 10.396], [6.064, 0.06, 6.447], [7.864, 3.404, 6.026], [1.165, 8.214, 6.433], [2.559, 4.74, 5.279], [1.379, 4.453, 7.782], [7.396, 0.581, 9.548], [2.995, 2.114, 11.867], [1.242, 4.994, 6.23], [0.971, 6.608, 6.262], [2.58, 6.796, 9.382], [9.529, 2.387, 11.862], [8.955, 0.27, 9.657], [5.629, 9.34, 10.367], [7.271, 4.15, 9.817], [9.262, 3.897, 6.691], [3.867, 6.323, 8.519], [3.188, 9.442, 9.831], [5.434, 0.229, 7.947], [4.122, 8.143, 6.132], [1.434, 7.766, 17.006], [6.134, 4.733, 8.82], [9.126, 5.378, 7.332], [7.634, 10.082, 6.29], [3.843, 5.244, 7.326], [3.706, 1.676, 16.986], [5.497, 7.12, 20.576], [5.496, 9.844, 20.382], [0.166, 1.63, 16.929], [8.996, 7.12, 20.574], [7.248, 4.634, 22.337], [8.898, 4.236, 18.192], [7.222, 0.455, 18.778], [8.999, 9.843, 20.383], [0.246, 2.193, 22.387], [8.996, 3.341, 21.964], [8.881, 9.589, 18.251], [7.2, 1.739, 17.163], [3.746, 4.634, 22.337], [8.995, 1.869, 20.574], [5.079, 3.146, 14.364], [3.746, 7.442, 22.389], [7.246, 2.192, 22.392], [7.469, 6.808, 16.918], [9.304, 8.145, 16.832], [0.459, 0.936, 14.845], [8.998, 8.59, 21.966], [0.247, 7.442, 22.389], [0.247, 9.885, 22.34], [7.119, 3.149, 18.558], [2.044, 4.325, 18.239], [7.25, 5.768, 18.729], [5.473, 2.978, 16.457], [5.518, 0.45, 16.85], [3.775, 8.462, 18.032], [0.614, 5.923, 18.778], [0.246, 4.635, 22.337], [1.997, 3.34, 21.964], [3.451, 7.027, 16.566], [3.734, 5.707, 18.71], [8.824, 0.395, 16.789], [7.246, 9.883, 22.34], [2.147, 0.144, 16.697], [5.394, 6.264, 16.788], [8.998, 4.594, 20.38], [3.808, 3.221, 18.329], [1.997, 9.843, 20.382], [5.497, 4.594, 20.381], [5.497, 1.869, 20.577], [0.273, 0.431, 18.592], [5.497, 3.341, 21.964], [7.246, 6.005, 20.864], [3.596, 4.302, 14.176], [9.5, 5.942, 17.138], [0.218, 3.268, 18.388], [1.997, 1.869, 20.574], [8.979, 2.768, 16.709], [3.747, 2.193, 22.39], [3.746, 0.754, 20.865], [5.462, 4.568, 18.127], [7.247, 7.442, 22.391], [1.996, 4.594, 20.381], [1.997, 8.59, 21.965], [1.886, 2.783, 16.58], [3.685, 0.449, 18.742], [0.246, 6.004, 20.863], [5.498, 8.591, 21.966], [0.245, 0.754, 20.864], [1.996, 7.121, 20.573], [3.746, 9.884, 22.34], [7.517, 4.713, 16.523], [2.268, 5.35, 16.523], [1.922, 9.445, 18.302], [9.573, 4.759, 14.581], [7.246, 0.755, 20.866], [3.746, 6.005, 20.863], [5.391, 9.656, 18.34], [1.34, 6.387, 14.103], [7.026, 8.51, 17.996], [9.84, 7.277, 14.527], [3.469, 8.394, 15.178], [10.137, 7.506, 12.359], [1.503, 4.341, 14.707], [1.961, 6.628, 12.089], [3.831, 1.476, 14.936], [7.756, 6.539, 14.892], [2.658, -0.263, 14.482]]}, "run_times": ["melt and quench of 2 cells with the learned potential PET-MAD, 64 runs (154 atoms): 2,004 to 4,438 s each on 4 vCPUs (AMD EPYC, Intel Xeon).", "r²SCAN relaxation, 128 runs (154 atoms): 98 to 738 s each on 16 vCPUs (AMD EPYC, Intel Xeon).", "HSE06 single point, 4 runs (154 atoms): 364 to 607 s each on 16 vCPUs (AMD EPYC)."]}